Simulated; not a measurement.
{"formula": "Ca3Au7Si2", "space_group": "P2/m", "property": "electric field gradients and quadrupole couplings", "method": {"name": "r²SCAN", "program": "dft", "known_error": "These runs use's own PAW data, which differ from the ground state's."}, "notes": ["The gradients are for atoms at rest. Vzz is the tensor's principal value of largest size. A coupling is the size of eQVzz/h, for the isotope's tabulated quadrupole moment Q (Stone, IAEA, INDC(NDS)-0833, 2021). A site's number counts its element's sites in the structure's order.", "Spin–orbit coupling is left out, which can move the gradients at and beside Au. In our tests it moved some heavy elements' by next to nothing, and Bi's in Bi₂Se₃ by over half."], "caution": "Some of these results are doubtful; see the notes after them.", "values": {"sites": {"Ca1": {"Vzz_1e21_V_per_m2": 1.43, "asymmetry": 0.78, "isotope": "43Ca", "quadrupole_coupling_size_MHz": 1.41, "highest_NQR_line_MHz": 0.282}, "Ca2": {"Vzz_1e21_V_per_m2": 0.96, "asymmetry": 0.58, "isotope": "43Ca", "quadrupole_coupling_size_MHz": 0.951, "highest_NQR_line_MHz": 0.197}, "Au1": {"Vzz_1e21_V_per_m2": -24.1, "asymmetry": 0.82, "Vzz_axis": "at 14° to its shortest bond (to Au)", "isotope": "197Au", "quadrupole_coupling_size_MHz": 318, "highest_NQR_line_MHz": 176}, "Au2": {"Vzz_1e21_V_per_m2": -35.8, "asymmetry": 0.76, "Vzz_axis": "at 30° to its shortest bond (to Si)", "isotope": "197Au", "quadrupole_coupling_size_MHz": 474, "highest_NQR_line_MHz": 259}, "Au3": {"Vzz_1e21_V_per_m2": -26.5, "asymmetry": 0.76, "Vzz_axis": "at 14° to its shortest bond (to Si)", "isotope": "197Au", "quadrupole_coupling_size_MHz": 350, "highest_NQR_line_MHz": 191}, "Au4": {"Vzz_1e21_V_per_m2": 34.9, "asymmetry": 0.78, "Vzz_axis": "at 88° to its shortest bond (to Si)", "isotope": "197Au", "quadrupole_coupling_size_MHz": 462, "highest_NQR_line_MHz": 253}, "Si": {"Vzz_1e21_V_per_m2": 0.84, "asymmetry": 0.04}}}, "structure": {"cell": {"a": 4.706, "b": 4.365, "c": 12.446, "beta": 96.54}, "sites": [["Ca", "1a", 0, 0, 0], ["Ca", "2n", 0.294, 0.5, 0.6377], ["Au", "1e", 0.5, 0.5, 0], ["Au", "2m", 0.2407, 0, 0.4397], ["Au", "2m", 0.4282, 0, 0.8281], ["Au", "2n", 0.1909, 0.5, 0.1848], ["Si", "2m", 0.066, 0, 0.25]], "relaxed_in": "r²SCAN", "starting_structure": "a calculated one from the Alexandria database"}, "ground_state": {"method": "r²SCAN", "program": "dft", "energy_above_hull_meV_per_atom": 34, "magnetic_order": "none"}, "notes_on_the_results": {"notes": ["By Löwdin's projections in the DFT code, Au2's d orbitals hold 9.68 electrons, and dxy + dx²−y² − (dxz + dyz)/2 − dz² is +0.08, with z along the axis of Vzz; Au3's d orbitals hold 9.66 electrons, and dxy + dx²−y² − (dxz + dyz)/2 − dz² is +0.09, with z along the axis of Vzz; Au4's d orbitals hold 9.63 electrons, and dxy + dx²−y² − (dxz + dyz)/2 − dz² is −0.09, with z along the axis of Vzz. These counts move charge from anions to cations, so they compare only between sites with like neighbours, and to about 0.03 electron. A positive imbalance makes Vzz more positive, but uneven p orbitals, which aren't counted, often outweigh it.", "The gradient at Au1, Au2, Au3 and Au4 is less sure than the known error says. Those of linear gold(I) were 11 to 38% too small, and those of square-planar gold(III) up to 1.9 mm/s off, most of all where the measured one is near zero.", "At Ca1, Ca2 and Si, a coarser mesh of k-points may change the gradient by up to a quarter, or by 0.04 × 10²¹ V/m² where it is small.", "Where the asymmetry is near 1, Vzz's sign and axis say little."]}, "run_times": {"this_property": ["r²SCAN single point with electric field gradients (12 atoms, 792 k-points): 1.8 min on 16 vCPUs (Intel Xeon).", "r²SCAN single point with electric field gradients on a coarser k-mesh as a check (12 atoms, 336 k-points): 2.7 min on 4 vCPUs (Intel Xeon).", "r²SCAN single point (12 atoms, 336 k-points): 17 s on 16 vCPUs (AMD EPYC).", "Together these used 44 vCPU-minutes."]}}